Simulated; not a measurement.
{"title": "Diffusion of In through RuAl, by Ru vacancies", "series": ["Guests in RuAl, on the Ru site", "In in intermetallic compounds, on a host atom's site"], "method": "Plane-wave PAW DFT in our DFT code, in a neutral periodic cell of the ideal crystal, of fixed size, at 0 K, with no zero-point energy or spin–orbit coupling. The learned potential PET-MAD-S 1.6 proposed starting structures, and gives none of the values. r²SCAN relaxed them with quicker settings: a 2×2×2 k-mesh, a smearing of 0.2 eV, coarser grids, larger cores for a host's late metals, and plane waves that fade out around 390 eV. r²SCAN's energies are single points at those structures, on a 5×5×5 mesh (interpolated from a coarser one) with that cutoff at 450 eV and a search for lower electronic and magnetic states, and are extrapolated from a smearing of 0.1 eV to none. PBEsol, RPBE and optB86b-vdW gave single points on the coarse mesh, with spin only where r²SCAN has moments and with those structures stretched to each one's own lattice, and take r²SCAN's correction for the mesh.", "search": "The potential found 8 forms and tried 54 paths between them. r²SCAN then made 9 relaxations, screened the saddles that could matter by single points, and made 2 climbing-image elastic bands, from bent starts. No saddle's vibrations were calculated. The search allows one vacancy, within 5.4 Å of the guest, and at most one host atom on a wrong site, so it leaves out clusters of vacancies. This is diffusion through the perfect lattice, while in a real film grain boundaries are often much faster.", "definitions": "The migration barrier is the highest saddle of the lowest path found on which the guest can travel without end, over the defect's lowest form. The pair has to travel as a whole, so the vacancy must also get round the guest, or leave it and come back. A binding energy is positive where the two attract. The activation energies are the highest saddle over the lone guest on its site, with and without the cost of making the vacancy, and hold at low temperature while few guests are paired. But where a vacancy costs less than the binding energy, most guests on these sites are paired in equilibrium, so the one with equilibrium vacancies counts from the pair, and equals the migration barrier. Clusters aren't allowed for. A guest that prefers another sort of site has to pay that difference too. A removed host atom goes to a reservoir at either of two limits. Each is where the host meets that pure element (hexagonal close-packed Ru; face-centred cubic Al) or, if that comes first, where the other element's vacancies cost nothing. Each method has its own limits, which are named as in r²SCAN. These are outer bounds, which ignore antisites, the host's other compounds and any that the guest would form. A relaxation volume is by how much the defect would swell a free crystal, and directions are on the conventional cell's three axes.", "known_errors": "Against measurements, the main method's activation energies with equilibrium vacancies, taken at a pure element's chemical potential or midway between the two and not at these records' narrower limits, were 51% off on average (2.25 eV, and at worst 101% too high, for Mo in MoSi₂) for 10 cases in TiC, ZrC, NbC, NiAl, MoSi₂, TiSi₂, CoSi₂ and TiN, and 9 were too high. That misses our mark for the values. The other functionals erred alike. The cell's size and the search's limits explain a part. The rest, which wasn't tested, is probably that real samples are off stoichiometry, and diffuse by clusters of defects or along boundaries. So diffusion in a real film may be many decades faster. The barrier wasn't checked apart from the other terms. In tests, a final mesh 1.6 times as dense moved 9 barriers by 0.01 eV on average (0.4% of their size, and 0.03 eV at most), and 21 vacancies' formation energies by 0.03 eV on average (1.4% of their size, and 0.13 eV at most). Cells of twice the size moved 14 barriers by 0.09 eV on average (3.0% of their size, and 0.39 eV at most), and 12 vacancies' formation energies by 0.07 eV on average (2.3% of their size, and 0.29 eV at most). VASP in our DFT code's place moved 7 barriers by 0.01 eV on average (0.3% of their size, and 0.02 eV at most), and 4 vacancies' formation energies by 0.01 eV on average (0.3% of their size, and 0.02 eV at most). The search can miss a lower path or form. Of 53 routes that a test searched again, twice as hard and with other potentials, 4 ended with a saddle or a resting form over 0.1 eV lower, and 2 with one that much higher, by up to 23% of the barrier. Binding energies are less sure in proportion. The denser mesh moved 7 of them by 0.03 eV on average (9% of their size, and 0.06 eV at most), and the larger cells moved 10 by 0.04 eV (10%, and 0.14 eV at most).", "doubts": ["Some of these results are doubtful; see the notes after them."], "host": {"name": "RuAl", "structure": "CsCl type", "space_group": "Pm-3m (221)", "r²SCAN lattice constants, Å": [2.983, 2.983, 2.983], "r²SCAN bulk modulus, GPa": 220, "supercell": "108 sites, at least 12.66 Å from their images", "formation energy, eV per atom": {"r²SCAN": -0.71, "PBEsol": -0.63, "RPBE": -0.63, "optB86b-vdW": -0.63}, "r²SCAN mean Bader charges, e": {"Ru": -2.12, "Al": 2.12}, "r²SCAN chemical potentials, in eV from the pure elements'": {"Ru-rich": {"Ru": 0.0, "Al": -1.42}, "Al-rich": {"Ru": -1.42, "Al": 0.0}}}, "values": {"migration barrier, eV": {"r²SCAN": 2.39, "PBEsol": 2.53, "RPBE": 2.25, "optB86b-vdW": 2.35}, "vacancy's formation energy, eV": {"against pure Ru": {"r²SCAN": 1.78, "PBEsol": 1.76, "RPBE": 1.62, "optB86b-vdW": 1.69}, "Ru-rich": {"r²SCAN": 1.78, "PBEsol": 1.76, "RPBE": 1.62, "optB86b-vdW": 1.69}, "Al-rich": {"r²SCAN": 0.35, "PBEsol": 0.51, "RPBE": 0.35, "optB86b-vdW": 0.44}}, "activation energy with equilibrium vacancies, eV": {"Ru-rich": {"r²SCAN": 3.92, "PBEsol": 4.07, "RPBE": 3.65, "optB86b-vdW": 3.83}, "Al-rich": {"r²SCAN": 2.5, "PBEsol": 2.82, "RPBE": 2.38, "optB86b-vdW": 2.57}}, "binding energy of the lowest pair, eV": {"r²SCAN": 0.24, "PBEsol": 0.22, "RPBE": 0.22, "optB86b-vdW": 0.21}, "activation energy at a fixed concentration of vacancies, eV": {"r²SCAN": 2.14, "PBEsol": 2.3, "RPBE": 2.03, "optB86b-vdW": 2.14}, "r²SCAN binding energy of a pair 5.17 Å apart, eV": 0.13, "the path's highest hop that moves the guest": {"in which": "the guest moves 3.09 Å", "its top over the lowest pair, eV": {"r²SCAN": 1.98, "PBEsol": 1.99, "RPBE": 1.77, "optB86b-vdW": 1.87}}, "directions": "That barrier is for travel in all three dimensions.", "agreement": "r²SCAN, PBEsol, RPBE and optB86b-vdW put the migration barrier from 2.25 to 2.53 eV, a spread of 12% of r²SCAN's value."}, "rates": {"about": "Each is log₁₀ of a rate in s⁻¹, as ν exp(−E/kT) with that functional's energy. ν is 3.6 THz, the frequency in a sine-shaped well of the limiting hop's r²SCAN height, length and mass. That leaves out the entropy and the number of equivalent hops, which can add two or more decades, and an error of 0.1 eV is 0.75 decades at 400 °C.", "one pair's passages over the highest saddle": {"100 °C": {"r²SCAN": -19.7, "PBEsol": -21.6, "RPBE": -17.8, "optB86b-vdW": -19.1}, "400 °C": {"r²SCAN": -5.3, "PBEsol": -6.4, "RPBE": -4.3, "optB86b-vdW": -5.0}, "800 °C": {"r²SCAN": 1.4, "PBEsol": 0.7, "RPBE": 2.0, "optB86b-vdW": 1.5}}}, "the lowest form, in r²SCAN": {"form": "The guest is on a site of Ru, 0.05 Å from its centre. Empty site: Ru (3.0 Å from the guest).", "guest's nearest atoms' distances, Å": {"Al": [2.75, 2.75, 2.75, 2.75, 2.8, 2.8, 2.8, 2.8], "Ru": [2.87, 2.87, 2.87, 2.87, 2.88]}, "guest's Bader charge, e": -0.34, "guest's Bader volume, Å³": 19.4, "guest's moment, μB": 0.0, "relaxation volume, Å³": 7.1, "atoms around the guest (x y z from it, Å)": "Al -1.60 1.60 -1.56; Al 1.60 1.60 -1.56; Al -1.60 -1.60 -1.56; Al 1.60 -1.60 -1.56; Al 1.61 -1.61 1.63; Al 1.61 1.61 1.63; Al -1.61 1.61 1.63; Al -1.61 -1.61 1.63; Ru 2.87 0.00 0.06; Ru 0.00 2.87 0.06; Ru 0.00 -2.87 0.06; Ru -2.87 0.00 0.06; Ru 0.00 0.00 -2.88"}, "the highest saddle, in r²SCAN": {"on a hop in which": "an atom of Ru moves 2.95 Å", "that atom's nearest atoms' distances, Å": {"Al": [2.38, 2.39, 2.39, 2.39]}, "guest's nearest atoms' distances, Å": {"Al": [2.74, 2.74, 2.76, 2.76, 2.78, 2.78, 2.79, 2.79], "Ru": [2.85, 2.86, 2.93, 2.93, 2.93, 3.31]}, "guest's Bader charge, e": -0.29, "guest's Bader volume, Å³": 18.8, "guest's moment, μB": 0.0, "relaxation volume, Å³": 10.5, "atoms around the guest (x y z from it, Å)": "Al 1.38 -1.77 1.58; Al 1.38 1.77 1.58; Al 1.57 1.61 -1.60; Al 1.57 -1.61 -1.60; Al -1.62 -1.61 1.58; Al -1.62 1.61 1.59; Al -1.64 1.58 -1.62; Al -1.64 -1.58 -1.62; Ru 0.02 0.00 2.85; Ru 0.01 0.00 -2.86; Ru -0.05 2.93 -0.05; Ru -2.93 0.00 0.00; Ru -0.05 -2.93 -0.05; Ru 2.98 0.00 1.44"}, "path": {"about": "Energies here are r²SCAN's with the quicker settings, over form A, which is the lowest with the final ones. These hops can be repeated without end, and each round advances the guest by 1.72 Å along [1 1 1] on average.", "forms": {"A": {"energy, eV": 0.0, "form": "The guest is on a site of Ru, 0.05 Å from its centre. Empty site: Ru (3.0 Å from the guest)."}, "B": {"energy, eV": 0.16, "form": "The guest is on a site of Ru, 0.01 Å from its centre. Empty site: Ru (4.2 Å from the guest)."}}, "hops": [{"from": "A", "to": "B", "in which": "an atom of Ru moves 2.95 Å", "top, eV": 2.38}, {"from": "B", "to": "A", "in which": "an atom of Ru moves 2.95 Å", "top, eV": 2.38}, {"from": "A", "to": "A", "in which": "the guest moves 3.09 Å", "top, eV": 1.96}]}, "notes_on_the_results": {"doubts": ["A host atom's hop limits the path, and atoms can take wrong sites well under its top. Cycles with two host atoms on wrong sites weren't tried, so the barrier is an upper bound."]}, "run_times": ["r²SCAN relaxation of the perfect supercell, in our DFT code (108 atoms): 33 s on 16 vCPUs (AMD EPYC).", "r²SCAN single points at the full cutoff, on the fine mesh with a search for lower electronic states, and on the coarse mesh, in our DFT code, 7 runs (107 to 108 atoms): 848 to 2,619 s each on 16 vCPUs (AMD EPYC, AMD EPYC 9755, Intel Xeon).", "single points in PBEsol, RPBE, optB86b-vdW, in our DFT code, 4 runs (107 to 108 atoms): 70 to 513 s each on 8 vCPUs (AMD EPYC, Intel Xeon).", "relaxations of a reference crystal or molecule in each functional, in our DFT code, 8 runs (1 to 2 atoms): 5 to 18 s each on 8 vCPUs (AMD EPYC).", "a search for forms and paths with the learned potential PET-MAD-S 1.6, which only proposes structures (107 atoms): 603 s on 8 vCPUs (Intel Xeon).", "a stretch of the search for the lowest path, which is many r²SCAN relaxations and elastic bands, in our DFT code (107 atoms): 347 s on 16 vCPUs (AMD EPYC).", "a search for single sites' forms with the learned potential PET-MAD-S 1.6, which only proposes structures, 2 runs (107 to 108 atoms): 71 to 161 s each on 4 vCPUs (AMD EPYC).", "r²SCAN relaxations of one site, in our DFT code, 2 runs (107 to 108 atoms): 27 to 70 s each on 8 vCPUs (AMD EPYC)."]}